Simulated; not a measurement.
{"formula": "BS2", "space_group": "P2_1/c", "property": "effective masses", "method": {"name": "r²SCAN+rVV10 without spin–orbit coupling or phonons, as the bare bands' conductivity masses, averaged over each edge's carriers at 300 K", "program": "The DFT code and BoltzTraP2 26.3.1", "known_error": "In our tests against HSE06 with spin–orbit coupling, r²SCAN's mean masses were 8% off for the electrons of 12 semiconductors and 13% off for the holes of nine, which were mostly too light."}, "notes": ["A carrier's mass is the harmonic mean over directions.", "The distance to the next band is the least at one k-point, among the states within 0.1 eV of the edge.", "Coordinates of k are in the reciprocal axes of the conventional cell.", "The remaining notes are on the crystal's structure and ground state.", "The gap in r²SCAN+rVV10 is typically 20 to 30% too narrow, by our tests."], "structure": {"cell": {"a": 6.805, "b": 10.544, "c": 7.682, "beta": 117.67}, "sites": [["B", "4e", 0.02, 0.1344, 0.2516], ["B", "4e", 0.1728, 0.6334, 0.7655], ["S", "4e", 0.0832, 0.1977, 0.759], ["S", "4e", 0.2451, 0.5857, 0.2752], ["S", "4e", 0.245, 0.0329, 0.2728], ["S", "4e", 0.3886, 0.7393, 0.7845]], "relaxed_in": "r²SCAN+rVV10", "starting_structure": "a calculated one from the Materials Cloud three-dimensional crystals database, as copied in the data set Massive Atomic Diversity"}, "values": {"electron_mass_mₑ": 1.4, "electron_masses_by_direction_mₑ": {"along b": 0.72, "at 8° from the normal to the bc plane": 2.0, "at 8° from c": 3.5}, "electron_density_of_states_mass_mₑ": 2.3, "effective_density_of_conduction_states_at_300_K_per_cm3": 8.9e+19, "conduction_bottom_at": "near k = (0.31, 0, −0.58)", "distance_to_the_next_conduction_band_eV": 0.0, "hole_mass_mₑ": 2.9, "hole_masses_by_direction_mₑ": {"along b": 1.3, "along c": 4.7, "normal to the bc plane": 32}, "hole_density_of_states_mass_mₑ": 4.5, "effective_density_of_valence_states_at_300_K_per_cm3": 2.4e+20, "valence_top_at": "Γ", "distance_to_the_next_valence_band_eV": 0.04}, "ground_state": {"method": "r²SCAN+rVV10", "program": "dft", "energy_above_hull_meV_per_atom": 0, "magnetic_order": "none"}, "run_times": {"this_property": ["r²SCAN+rVV10 single point with band energies, 6 runs (24 atoms, 24 k-points): from 9 s (bands at 42 k-points) to 64 s (bands at 320 k-points) on 16 vCPUs, summing to 3.5 min.", "r²SCAN+rVV10 single point with band energies (24 atoms, 24 k-points, bands at 1 k-point): 30 s on 4 vCPUs (AMD EPYC).", "BoltzTraP2, band interpolation and Boltzmann transport (24 atoms, 7 bands, 789 irreducible k-points): 11 s on 4 vCPUs (AMD EPYC).", "Together these used 58 vCPU-minutes."]}}